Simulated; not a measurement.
{"formula": "PaHTeS", "space_group": "R3m", "property": "band gap", "method": {"name": "HSE06, without phonons or spin–orbit coupling, but for the values that name the coupling", "program": "dft", "known_error": "In our three tests on gaps that end in an empty f level, HSE06 without spin–orbit coupling lay 0 to 1.1 eV above the measured optical gap."}, "notes": ["HSE06's band edges were sought on its k-mesh, at points where the ground state's bands lie at or near their edges, and where its own levels pointed to a narrower gap. So a place that symmetry doesn't fix is usually taken from those bands, and is only rough.", "The change that spin–orbit coupling makes to the gap is from HSE06 made self-consistent with it.", "Coordinates of k are in the reciprocal axes of the conventional cell.", "The remaining notes are on the crystal's structure and ground state.", "Few compounds of Pa have been made, so a missing competing phase is likelier than usual."], "values": {"band_gap_eV": 1.65, "gap_type": "indirect", "valence_top_at": "near k = (0.08, 0.08, 0)", "conduction_bottom_at": "near k = (0.34, 0.34, 0)", "least_direct_gap_eV": 2.05, "least_direct_gap_at": "near k = (0.14, 0.14, 0)", "band_gap_with_spin_orbit_eV": 1.33, "least_direct_gap_with_spin_orbit_eV": 1.68}, "structure": {"cell": {"a": 3.907, "c": 20.263}, "sites": [["Pa", "3a", 0, 0, 0], ["H", "3a", 0, 0, 0.3394], ["Te", "3a", 0, 0, 0.7694], ["S", "3a", 0, 0, 0.5911]], "relaxed_in": "r²SCAN+rVV10", "starting_structure": "a calculated one from the Alexandria database"}, "ground_state": {"method": "r²SCAN+rVV10", "program": "dft", "energy_above_hull_meV_per_atom": 0, "band_gap_eV": 1.08, "band_gap_with_spin_orbit_eV": 0.8, "magnetic_order": "none"}, "run_times": {"this_property": ["HSE06 single point with band energies, 2 runs (4 atoms): 29 s (49 k-points, bands at 3 k-points) and 80 s (196 k-points, bands at 6 k-points) on 16 vCPUs (Intel Xeon).", "HSE06+SOC single point with band energies (4 atoms, 49 k-points, bands at 3 k-points): 86 s on 16 vCPUs (AMD EPYC).", "Together these used 52 vCPU-minutes."]}}